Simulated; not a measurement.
{"material": "amorphous Si₇₆Mg₂₄ oxide", "nominal_atomic_percent": {"Mg": 8.7, "O": 63.77, "Si": 27.54}, "how_its_cells_were_made": "The learned potential PET-MAD-S 1.6 cooled 6 melts of about 101 atoms (starting temperature 4000 to 4500 K) at 88 to 99 K/ps, with its pressure corrected to DFT's, to 45% of their starting temperature, and then to 300 K in a few ps. VASP, in r²SCAN+rVV10 without spin, then relaxed each glass's atoms and volume at 0 K. Springs kept the hot anions from pairing. So fast a quench leaves more disorder than a real glass has, and the composition may really crystallise or unmix.", "cell": "Number 3 of 6. One cell's values scatter about the glass's.", "atoms_in_the_cell": {"Mg": 9, "O": 65, "Si": 28}, "structure": {"method": "A learned potential's quench, last relaxed in r²SCAN+rVV10 by our DFT code.", "cubic_cell_side_angstrom": 11.231, "positions_angstrom": {"Mg": [[1.39, 5.26, 7.04], [3.44, 5.51, 1.36], [3.34, 1.43, 1.91], [0.54, 6.09, 2.59], [3.17, 10.11, 10.0], [5.45, 7.65, 2.58], [4.9, 2.36, 4.48], [1.52, 6.74, 10.39], [7.74, 3.0, 5.19]], "O": [[4.62, 3.04, 6.32], [2.61, 0.85, 5.94], [2.91, 2.15, 3.7], [0.71, 2.5, 5.25], [5.14, 1.46, 2.68], [1.5, 2.19, 0.83], [5.17, 5.51, 7.37], [9.37, 1.13, 9.42], [6.15, 0.2, 0.73], [4.89, 4.32, 9.71], [3.02, 0.38, 0.08], [6.95, 6.2, 2.71], [10.8, 7.8, 7.83], [2.84, 2.59, 9.85], [2.95, 4.47, 8.08], [11.0, 1.2, 7.34], [8.1, 8.78, 3.53], [7.34, 9.09, 0.3], [0.48, 4.57, 1.53], [0.75, 0.8, 9.85], [2.2, 9.33, 3.7], [9.43, 4.22, 8.84], [6.58, 1.51, 5.18], [7.42, 11.2, 3.03], [5.05, 9.44, 10.56], [0.29, 3.68, 7.54], [2.7, 5.15, 10.78], [0.42, 8.7, 10.25], [6.4, 3.96, 4.19], [0.98, 0.36, 3.72], [9.7, 6.83, 3.07], [4.93, 4.46, 1.98], [7.74, 0.55, 7.32], [10.09, 2.5, 1.13], [4.53, 7.23, 0.93], [0.97, 10.0, 1.47], [3.07, 5.02, 5.66], [0.17, 3.47, 10.31], [2.99, 8.1, 10.17], [5.55, 9.34, 3.27], [7.56, 2.21, 1.85], [9.74, 8.05, 5.47], [8.14, 3.84, 11.11], [1.0, 8.93, 5.98], [6.91, 10.16, 5.44], [8.51, 6.75, 0.7], [0.84, 7.32, 1.07], [7.07, 11.03, 9.65], [3.53, 9.74, 6.06], [10.78, 9.27, 3.46], [0.59, 5.7, 8.98], [4.86, 6.16, 3.94], [2.94, 10.98, 8.37], [3.09, 7.46, 5.23], [9.89, 8.96, 0.91], [5.12, 0.27, 6.96], [9.11, 8.22, 9.76], [2.42, 5.9, 3.11], [7.2, 5.21, 9.05], [7.29, 2.52, 9.02], [5.36, 6.97, 9.62], [0.48, 6.34, 5.78], [8.83, 4.51, 2.25], [10.47, 10.24, 8.55], [9.43, 2.97, 5.97]], "Si": [[11.14, 7.74, 6.25], [5.65, 5.54, 8.93], [0.91, 10.1, 3.11], [8.5, 6.07, 2.17], [3.28, 6.1, 4.44], [6.43, 10.28, 10.91], [10.49, 8.74, 9.07], [6.54, 0.97, 2.11], [2.01, 1.45, 10.65], [10.77, 0.57, 8.79], [8.01, 3.9, 9.51], [1.82, 1.47, 4.67], [0.25, 8.76, 0.68], [9.57, 8.3, 3.9], [6.92, 9.89, 3.84], [4.09, 4.4, 6.82], [0.24, 3.26, 0.71], [8.65, 3.21, 1.26], [2.46, 8.91, 5.26], [3.28, 4.12, 9.68], [3.53, 11.13, 6.92], [11.02, 4.31, 9.0], [5.81, 5.0, 3.17], [6.55, 0.31, 6.23], [7.84, 0.99, 8.86], [4.49, 7.84, 10.67], [10.87, 2.57, 6.46], [8.69, 8.25, 0.09]]}}, "density": {"method": "The volume that VASP's r²SCAN+rVV10 gave after the learned potential's quench.", "known_error": "It was 4% from the measured density (root mean square) in 45 oxide glasses and dense films.", "g_per_cm3": 2.4}, "thermal_conductivity": {"method": "Calculated by the harmonic theory of Allen and Feldman, in r²SCAN+rVV10 without spin, by our plane-wave PAW DFT code. That relaxed the cell's atoms again at its volume, to 0.003 eV/Å, and found its force constants by perturbation theory, at 500 eV and Γ. They were interpolated to 4×4×4 wavevectors, with the long-ranged forces of the Born charges. A mode's diffusivity sums its couplings to the others by the heat flux, and we gave that sum's delta function a Gaussian's standard deviation of 1.4 meV, which is four spacings of the lower half of the modes. The modes have Bose–Einstein statistics, and the structure is frozen at every temperature. Anharmonicity, the long free paths of sound waves, any electrons' heat and a film's interfaces are left out.", "known_error": "It usually reads low, and it failed its check on films. For about 55 bulk oxide glasses at room temperature, it gave a median 0.8 of the measured value, and 0.65 to 1.1 for eight in ten. About a quarter of those were measured as diffusivities, which we multiplied by our own heat capacities. For 19 oxide and nitride films the median was 0.8 too, but that range was 0.5 to 1.6, and it predicted the changes between one laboratory's films no better than assuming none. In–Zn and In–Ga–Zn oxides read 0.45 to 0.75, and no oxide of Hf or Zr could be checked. Other temperatures are nearly unchecked, and the cold values can be much lower still, as Si₃N₄'s was at 100 K.", "at_300_k_w_per_m_k": 0.96, "along_x_y_and_z_at_300_k_w_per_m_k": [0.969, 0.945, 0.967], "by_temperature_w_per_m_k": {"100 K": 0.472, "150 K": 0.663, "200 K": 0.796, "250 K": 0.891, "300 K": 0.96, "400 K": 1.05, "500 K": 1.11, "600 K": 1.15}}, "dielectric_response": {"method": "Perturbation theory in r²SCAN+rVV10 by our DFT code, on a shifted 2×2×2 mesh, with the ions' part from the harmonic modes at Γ. One soft mode can dominate that part in a cell.", "known_error": "These weren't themselves checked against measurements. In 356 oxide cells both constants were a median 2% above those of a method in VASP, whose static constant erred by about 25% against measured oxides. That one was 1.6 to 1.8 times too high for five of nine films with much La or Zr, and only 0.4 to 0.6 of the four highest measured constants, those of Nb₂O₅, SrTa₂O₆, LaLuO₃ and a bismuth borate.", "electronic_dielectric_constant": 2.29, "static_dielectric_constant": 5.26, "mean_born_charges_e": {"Mg": 2.01, "O": -1.64, "Si": 3.17}}, "run_times": ["r²SCAN+rVV10 relaxation, perturbation theory with a field and Allen–Feldman sums in our DFT code (102 atoms): 534 s on 16 vCPUs (AMD EPYC)."]}